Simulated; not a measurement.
{"formula": "CuSeO4", "space_group": "P2_1/m", "property": "lattice thermal conductivity", "of": {"temperature_K": 300}, "method": {"name": "the phonons' Boltzmann equation with three-phonon, four-phonon and isotope scattering but none by spins, and wave-like tunnelling between branches, on forces from r²SCAN", "program": "The DFT code, phono3py 4.13 and FourPhonon 1.3, with our own scripts for the force constants", "known_error": "In our test of r²SCAN near 300 K on 44 crystals that are bonded in three dimensions, it lay typically 13% above single crystals' measured values and 50% above polycrystals', and one in ten was off by a factor of 2. None of those was a metal or a magnet, or held hydrogen."}, "notes": ["The crystal is taken as perfectly ordered, and any mixing of its elements on one kind of site, as in a solid solution, would usually lower the conductivity, and greatly if their masses differ widely.", "The conductivity is a mean over directions, for the perfect lattice as it is at 0 K, whether or not that survives to this temperature.", "The force constants were fitted to the forces in 58 randomly displaced supercells, with Born charges found by perturbation theory with PBEsol+U, on the crystal as relaxed in that, with a U of 7 eV on Cu.", "The forces are those of the antiferromagnetic state that was calculated, at 0 K. Heat that the spins carry is left out, and so is their scattering of phonons. That scattering would lower the lattice's part, above all where the spins are disordered. In our test at 300 K, MnF₂, MnO and MnTe, and NiO and Fe₂O₃ with a U, came out at 0.7 to 1.4 times their measured conductivities, but Cr₂O₃ at 3.4 times.", "The strongest bonds set the cubic forces' share, which says little of a loosely held atom.", "The carriers' medians are weighted by the heat that each mode carries, and that of the free path needn't be the product of the other two. These medians follow whichever modes still carry the heat, so more scattering can raise them.", "The carriers' speed along a direction is only its part that way, and the figures that name no direction are of the mean.", "Branches are counted from the lowest at each wavevector.", "The phonons' mesh has 693 wavevectors, and a listed mode's share of the heat is that of all its equivalent wavevectors together. The modes nearest Γ also stand for the longer waves that the mesh misses, so their shares, and those of the lowest frequencies, depend on the mesh.", "Tunnelling between branches is in the conductivity, and is left out of the shares of the heat and of the medians.", "The grains' walls are taken to scatter every phonon. The values by axis within one grain have the bulk crystal's tunnelling.", "An element's sites are numbered in the order in which the structure lists them.", "The heat capacity and the diffusivity too are the vibrations' alone.", "Wavevectors q are in the reciprocal axes of the conventional cell.", "The remaining notes are on the crystal's structure and ground state.", "r²SCAN binds monovalent Cu in oxides too weakly against divalent Cu and the metal, by about 0.1 eV for each Cu atom in our test against measurement. So it makes Cu₂O unstable against CuO and Cu, though the real one is stable.", "r²SCAN can choose the wrong magnetic order, or give one to a crystal that really has none."], "caution": "The crystal's structure or ground state is in some doubt; see the notes after the results.", "values": {"conductivity_W_per_m_K": 3.4, "conductivity_by_axis_W_per_m_K": {"a": 5.0, "b": 2.9, "c": 2.5}, "principal_conductivities_W_per_m_K": [2.4, 2.9, 5.0], "isotopically_pure_conductivity_W_per_m_K": 3.4, "conductivity_in_100_nm_grains_W_per_m_K": 2.8, "conductivity_by_axis_within_one_100_nm_grain_W_per_m_K": {"a": 3.8, "b": 2.5, "c": 2.0}, "frequency_below_which_heat_is_carried_in_100_nm_grains_cm-1": {"50%": 75, "90%": 255}, "percent_of_heat_by_the_lowest_three_branches_in_100_nm_grains": 61, "lattice_thermal_diffusivity_mm2_per_s": 1.4, "isochoric_heat_capacity_MJ_per_m3_K": 2.51, "heat_carriers": {"median_free_path_nm": 13, "median_speed_km_per_s": 2.6, "median_lifetime_ps": 4.7, "percent_of_heat_capacity_that_carries_half_the_heat": 1.5}, "heat_carriers_along_the_best_direction": {"median_speed_km_per_s": 2.5, "median_lifetime_ps": 5.8, "percent_of_heat_capacity_that_carries_half_the_heat": 0.76}, "heat_carriers_along_the_worst_direction": {"median_speed_km_per_s": 1.8, "median_lifetime_ps": 5.1, "percent_of_heat_capacity_that_carries_half_the_heat": 0.67}, "frequency_below_which_heat_is_carried_cm-1": {"50%": 64, "90%": 224}, "percent_of_heat_by_frequency_cm-1": {"0 to 50": 39, "50 to 100": 31, "100 to 150": 11, "150 to 200": 6, "200 to 250": 4, "250 to 300": 3, "300 to 350": 1, "over 350": 4}, "percent_of_heat_by_branch": {"1": 21, "2": 25, "3": 23, "4": 6, "5": 3, "6": 3, "7 to 36": 20}, "modes_that_carry_the_most_heat": [{"branch": 3, "at": "q = (1/11, 0, −1/9)", "equivalent_wavevectors": 2, "frequency_cm-1": 39, "speed_km_per_s": 5.0, "lifetime_ps": 30, "percent_of_heat": 3.6}, {"branch": 3, "at": "q = (1/11, 0, 0)", "equivalent_wavevectors": 2, "frequency_cm-1": 39, "speed_km_per_s": 5.6, "lifetime_ps": 24, "percent_of_heat": 3.3}, {"branch": 2, "at": "q = (1/11, 0, 0)", "equivalent_wavevectors": 2, "frequency_cm-1": 21, "speed_km_per_s": 3.1, "lifetime_ps": 47, "percent_of_heat": 1.9}, {"branch": 3, "at": "q = (1/11, 1/7, 0)", "equivalent_wavevectors": 4, "frequency_cm-1": 50, "speed_km_per_s": 5.0, "lifetime_ps": 9.5, "percent_of_heat": 1.9}, {"branch": 1, "at": "q = (0, 0, 1/9)", "equivalent_wavevectors": 2, "frequency_cm-1": 18, "speed_km_per_s": 3.1, "lifetime_ps": 39, "percent_of_heat": 1.8}, {"branch": 2, "at": "q = (0, 1/7, 1/9)", "equivalent_wavevectors": 4, "frequency_cm-1": 32, "speed_km_per_s": 3.0, "lifetime_ps": 22, "percent_of_heat": 1.6}, {"branch": 2, "at": "q = (0, 1/7, 0)", "equivalent_wavevectors": 2, "frequency_cm-1": 25, "speed_km_per_s": 3.4, "lifetime_ps": 26, "percent_of_heat": 1.4}, {"branch": 3, "at": "q = (1/11, 1/7, −1/9)", "equivalent_wavevectors": 4, "frequency_cm-1": 53, "speed_km_per_s": 4.6, "lifetime_ps": 8.3, "percent_of_heat": 1.4}], "heat_capacity_weighted_anharmonic_linewidth_percent_of_frequency": 2.7, "cubic_forces_at_classical_thermal_displacements_percent_of_harmonic": 16, "four_phonon_percent_of_heat_carrying_phonons_scattering": 14, "tunnelling_percent_of_conductivity": 7}, "structure": {"cell": {"a": 4.706, "b": 6.535, "c": 5.088, "beta": 110.8}, "sites": [["Cu", "2a", 0, 0, 0], ["Se", "2e", 0.3611, 0.25, 0.6696], ["O", "2e", 0.2841, 0.25, 0.331], ["O", "2e", 0.7467, 0.25, 0.8303], ["O", "4f", 0.2374, 0.0383, 0.7662]], "relaxed_in": "r²SCAN", "starting_structure": "a calculated one from the Materials Project"}, "ground_state": {"method": "r²SCAN", "program": "dft", "energy_above_hull_meV_per_atom": 13, "magnetic_order": "antiferromagnetic"}, "notes_on_the_results": {"notes": ["The direction of the lowest principal value lies 9° from the normal to a and b.", "The conductivity would be 19% higher without four-phonon scattering, and 1% lower in the relaxation-time approximation.", "Our own correction for the longest sound waves, which phono3py's mesh samples poorly, gives 11% of the conductivity.", "Tunnelling isn't calculated again for the mean values without four-phonon scattering, with one isotope of each element and in grains, but is held at 0.25 W/(m K).", "By the fitted force constants, the lowest optical mode at Γ is 83 cm⁻¹, with 83% of its kinetic energy on Cu and 12% on O; and the lowest mode of the waves that double the cell, at q = (0, 1/2, 0), is 54 cm⁻¹, with 35% of its kinetic energy on Cu, 34% on Se and 31% on O (12% on O3 and 10% on O1).", "A separate calculation of its harmonic spectrum, by frozen waves, found no imaginary mode at its own wavevectors.", "The remaining notes are on the crystal's structure and ground state.", "The crystal's relaxation began in space group Cmcm with 12 atoms in the primitive cell, and didn't keep that symmetry.", "The crystal lies 13 meV per atom above another structure of this formula, one from the Materials Project in space group Pnma.", "Without a U, the gap in r²SCAN of a compound with moments on an open d shell can be several times too narrow."]}, "run_times": {"this_property": ["Drawing of randomly displaced supercells: 2 s on 4 vCPUs (AMD EPYC).", "r²SCAN single point, 62 runs (spin-polarised): from 27 s (72 atoms, 2×2×2 k-mesh) to 2.8 min (120 atoms, 2×2×2 k-mesh) on 16 vCPUs, summing to 68 min.", "PBEsol+U single point, 4 runs (24 atoms, spin-polarised): from 11 s (16 k-points, light settings) to 14 s (30 k-points) on 4 vCPUs (AMD EPYC), summing to 49 s.", "PBEsol+U single point (24 atoms, 140 k-points, spin-polarised): 15 s on 16 vCPUs (AMD EPYC).", "PBEsol+U search for the lowest filling of the orbitals, 2 runs (24 atoms, 12 k-points, spin-polarised, light settings): 8 to 43 s each on 4 vCPUs (AMD EPYC).", "PBEsol+U relaxation (24 atoms, 30 k-points, spin-polarised, 6 steps): 15 s on 16 vCPUs (AMD EPYC).", "PBEsol+U single point with band energies, 3 runs (24 atoms, 140 k-points, spin-polarised): from 15 s (bands at 10 k-points) to 28 s (bands at 95 k-points) on 16 vCPUs (AMD EPYC), summing to 62 s.", "PBEsol+U DFPT permittivity and Born charges with their ground state (24 atoms, 60 k-points, 240-point k-mesh for the field's response in a reduced basis, spin-polarised): 9.4 min on 16 vCPUs (AMD EPYC).", "phono3py and FourPhonon, phonon Boltzmann transport with three-phonon scattering and randomly sampled four-phonon processes, after a fit of force constants to given forces (12 atoms, 693 three-phonon q-points): 5.5 min on 16 vCPUs (Intel Xeon).", "Together these used 23 vCPU-hours."]}}